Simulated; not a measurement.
{"fragment": "Ir(cyclo[CCHCHCHCH])(CO)2", "formula": "IrC7H4O2", "face": "Ir(100)", "about": "Part of a network of reactions for the thermal atomic layer deposition of Ir on itself. The slab was cut from the crystal at rev-vdW-DF2's lattice (a = 3.859 Å), and is 7.7 Å thick, with its lowest 60% of atoms held. In rev-vdW-DF2 its surface energy is 22% above that of the lowest face that was tried, (111). In rev-vdW-DF2's tests of this slab with Cl, CO and an adatom, a finer k-mesh than the energies' moved an energy of adsorption by up to 0.009 eV (0.5%), a wider cell (where the site was the same) by 0.02 eV (0.9%), and more held layers by 0.06 eV (3.3%), where the percentages are of those energies' mean size. This face is as it was cut. A real clean Ir(100) takes on a denser, nearly hexagonal top layer, which many adsorbates undo, and which wasn't calculated.", "method": "Plane-wave PAW DFT. rev-vdW-DF2 made the structures and vibrations, from starts that learned potentials proposed, and r²SCAN+rVV10, optB88-vdW and RPBE are single points on those structures. optB88-vdW is close kin to rev-vdW-DF2, so their agreement shows little, and RPBE has no dispersion, so it binds large fragments too weakly. A star marks what is adsorbed. Each fragment is alone in its cell on a clean face, where a film that grows is crowded and rough. Energies are electronic, with no zero-point energy unless they say so. The slab is Ir125, with its lowest 75 atoms held, in a cell of 1.86 nm² by 25 Å, with a dipole correction. Its k-mesh is 2×2 shifted for structures and 3×3 shifted for energies, which are extrapolated from a Gaussian smearing of 0.2 eV. Each energy had a search for lower electronic states. rev-vdW-DF2's also tested for a magnet, and the other methods have spin only where it found one. Free molecules and solids were relaxed in rev-vdW-DF2 too, in cells and meshes of their own, and each method has one cutoff for them and the slab. Atoms count as bonded within 1.22 times the sum of their covalent radii plus 0.1 Å, and hollows of different stacking aren't told apart. Wavenumbers are with the slab held still, so by the reduced mass the stretch of a bond to one of its atoms is too low, by up to about half where that atom is much the lighter.", "search": "The learned potential PET-MAD relaxed 112 starts, which were made by docking it at random sites. It then tried 96 changes to the lowest. Another learned potential relaxed 144 more starts. DFT relaxed 4 of the proposed structures.", "known_errors": ["Against 9 binding energies of H, O and small molecules on Ru, Rh and Ir, derived from measurements, the mean absolute error was 0.33 eV (29% of the mean size) in rev-vdW-DF2, 0.49 (43%) in r²SCAN+rVV10, 0.33 (29%) in optB88-vdW and 0.29 (25%) in RPBE. In rev-vdW-DF2, all of them were too strong. RPBE's error is mostly that of NH₃ and two alkanes, which it binds too weakly or not at all. In rev-vdW-DF2, 7 differences between them of over 0.2 eV (0.61 on average) were 25% off, and 100% had the right sign. So rev-vdW-DF2 missed our pass mark (0.2 eV and 25%, with differences under 50% off and 85% right in sign). Trends between faces are barely tested. No measured case had a halogen, a precursor or a large ligand, or was on Mo or a compound.", "In all 26 whole reactions that were checked against tabulated enthalpies (of metal halides, carbonyls and RuO₄), all four methods put the way from the gaseous precursor to the film too far uphill, by a mean 1.6 to 1.9 eV a molecule (47% to 57% of the mean size). Their spread doesn't show this error, and how it's shared among the steps is unknown.", "A random 75 early fragments were searched again, about three times as hard and from another seed. In rev-vdW-DF2 that found a state over 0.1 eV lower (3% of a mean formation energy) in 6 of them, by at most 0.8 eV. The larger ones among them had had about 50 to 65 starts on PET-MAD, where later ones have 112."], "first_starts_that_became_something_else_on_PET-MAD": {"Ir(cyclo[CCHCHCHCH])(CO)* + CO*": 22, "Ir(cyclo[CCHCHCHCH])* + 2 CO*": 10, "Ir(cyclo[CCCHCHCH])(CO)2* + H*": 3, "Ir(CCHCHCHC)(CO)2* + H*": 1, "others": 6}, "formation_energy_eV": {"reaction": "Ir(solid) + 7 CH4(g) + 2 H2O(g) → Ir(cyclo[CCHCHCHCH])(CO)2* + 14 H2(g)", "rev-vdW-DF2": 5.69, "r²SCAN+rVV10": 6.41, "optB88-vdW": 5.65, "RPBE": 8.15, "range": "2.50 eV, 39% of their mean size (0.76 eV without RPBE)", "signs": "agree"}, "in_rev-vdW-DF2": {"bonded": "Ir to 4 Ir; C to 1 Ir (×6)", "bonds_to_the_slab_Å": {"Ir1–Ir(s)": [2.63, 2.64, 2.82, 2.85], "C2–Ir(s)": [2.06], "C3–Ir(s)": [2.25], "C5–Ir(s)": [2.32], "C7–Ir(s)": [2.23], "C9–Ir(s)": [2.19], "C13–Ir(s)": [2.02]}, "own_bonds_Å": {"Ir1–C2": 2.15, "C2–C3": 1.49, "C3–C5": 1.44, "C5–C7": 1.47, "C2–C9": 1.52, "C7–C9": 1.5, "Ir1–C11": 1.86, "C11–O12": 1.16, "Ir1–C13": 2.09, "C13–O14": 1.18}, "bader_charge_e": -0.3, "bader_charges_e": {"Ir1": 0.37, "C2": -0.23, "C3": -0.09, "C5": -0.09, "C7": -0.1, "C9": -0.11, "C11": 0.97, "O12": -1.09, "C13": 0.8, "O14": -1.07}, "work_function_eV": {"clean": 5.81, "with_it": 5.47}, "d_band_centre_of_the_bonded_atoms_when_clean_eV": -2.03, "largest_move_of_a_slab_atom_Å": 0.19, "wavenumbers_cm-1": "45 50 66 78 97 108 139 212 225 236 302 355 373 400 411 422 439 498 504 580 631 739 756 791 795 840 882 911 931 979 1030 1082 1169 1229 1290 1317 1808 2002 3007 3051 3093 3114", "poses_and_their_eV_above_it_on_the_structures_mesh": [["Ir to 4 Ir; C to 1 Ir (×6)", 0.0], ["Ir to 4 Ir; C to 1 Ir (×5)", 0.14], ["Ir to 4 Ir; C to 1 Ir (×6)", 0.2]], "structure_Å": "Ir1 0.00 0.00 1.91; C2 1.66 1.36 1.94; C3 3.07 0.90 2.12; H4 3.32 -0.08 2.52; C5 3.94 2.04 2.19; H6 4.94 2.02 2.62; C7 3.15 3.27 2.07; H8 3.42 4.15 2.68; C9 1.71 2.87 1.99; H10 0.98 3.39 2.62; C11 -0.85 0.78 3.37; O12 -1.39 1.31 4.24; C13 -1.03 -1.80 2.16; O14 -1.23 -2.51 3.07; Ir(s) -1.42 -1.70 0.18; Ir(s) -1.47 1.12 0.03; Ir(s) 1.33 -1.66 0.02; Ir(s) 1.34 1.08 -0.08; Ir(s) 4.07 1.02 0.11; Ir(s) 4.01 3.80 0.09; Ir(s) 1.30 3.77 0.03"}, "notes_on_the_results": {"doubts": ["It has a ring that lies on the slab, and holds its Ir by only one carbon, so it's well on the way to splitting."]}, "run_times": ["a search for a fragment's poses with the learned potential PET-MAD (139 atoms): 2,571 s on 16 vCPUs (Intel Xeon).", "relaxations with a learned potential, and not DFT (139 atoms): 41 s on one shared H100.", "rev-vdW-DF2 relaxation of a slab, 5 runs (125 to 139 atoms): 186 to 1,424 s each on 16 vCPUs (Intel Xeon).", "a run of the DFT code that needed more memory, 2 runs (125 to 139 atoms): 450 to 614 s each on 16 vCPUs (Intel Xeon).", "rev-vdW-DF2 single point on a slab, with a search for lower electronic states, 2 runs (125 to 139 atoms): 842 to 863 s each on 32 vCPUs (Intel Xeon).", "r²SCAN+rVV10 single point on a slab, with a search for lower electronic states, 2 runs (125 to 139 atoms): 401 to 405 s each on 16 vCPUs (AMD EPYC).", "optB88-vdW single point on a slab, with a search for lower electronic states, 2 runs (125 to 139 atoms): 155 to 185 s each on 16 vCPUs (AMD EPYC).", "RPBE single point on a slab, with a search for lower electronic states, 2 runs (125 to 139 atoms): 188 to 231 s each on 16 vCPUs (AMD EPYC, Intel Xeon).", "rev-vdW-DF2 single point on a slab, with a search for lower electronic states (125 atoms): 291 s on 16 vCPUs (Intel Xeon).", "rev-vdW-DF2 force constants of an adsorbate by finite differences in the DFT code, 3 runs (139 atoms): 962 to 3,051 s each on 16 vCPUs (AMD EPYC, Intel Xeon)."]}